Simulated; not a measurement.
{"formula": "Na2S2", "space_group": "P6_3/mmc", "property": "orbital make-up of the electronic states", "method": {"name": "r²SCAN, with Löwdin's projections of the states", "program": "our DFT code", "known_error": "In our tests on 61 crystals, our DFT code and VASP agreed within 0.05 eV on a centre and 1 point on a share nine times in ten, but another choice of orbitals often changes a share by 10 to 60% of itself, and typically moves a centre by 0.1 eV, or by 0.3 for an early metal's d and 0.7 for a metal's p."}, "notes": ["Our DFT code projects the states on free atoms' orbitals, made orthogonal by Löwdin's method, and our own script averages over energy, so counts and shares are approximate.", "A shell's centre is the mean energy of the middle 80% of its filled states, over all its element's atoms, and its marks are the means around their 10% and 90% points. Its count includes its share of the bonds, so a formally empty shell has one too.", "Energies are from the valence-band top, and states are counted down to −17 eV. A shell may have gaps between its marks, so its centre is a mean and needn't be a level. Weight in a distant band can pull a mark far out, and the centre too.", "The shares of the highest filled and the lowest empty state are means over any states that are degenerate with them. Those within 0.3 eV can differ, since a flatter band nearby can outweigh that state.", "The rest of the states lies in shells that aren't named, such as most elements' outer s, or in no orbital, as between the atoms. At the lowest empty state it is so large that the named shells are a poor description. Most metals' empty p shells aren't projected on, so their neighbours' counts and shares take in part of that weight.", "The remaining notes are on the crystal's structure and ground state.", "The gap in r²SCAN is typically 20 to 30% too narrow, by our tests."], "structure": {"cell": {"a": 4.457, "c": 10.214}, "sites": [["Na", "2a", 0, 0, 0], ["Na", "2c", "1/3", "2/3", 0.25], ["S", "4f", "1/3", "2/3", 0.6443]], "relaxed_in": "r²SCAN", "starting_structure": "a calculated one from the Materials Project"}, "values": {"filled_shells": {"S 3p": {"electrons_per_atom": 4.8, "centre_eV": -2.51, "lower_mark_eV": -4.9, "upper_mark_eV": -0.4}}, "shares_within_0.3_eV_of_the_valence_band_top_percent": {"S 3p": 98, "the rest": 2}, "shares_within_0.3_eV_of_the_conduction_band_bottom_percent": {"S 3p": 63, "the rest": 37}, "shares_of_the_highest_filled_state_percent": {"S 3p": 99, "the rest": 1}, "shares_of_the_lowest_empty_state_percent": {"S 3p": 58, "the rest": 42}}, "ground_state": {"method": "r²SCAN", "program": "our DFT code", "energy_above_hull_meV_per_atom": 0, "magnetic_order": "none"}, "run_times": {"this_property": ["Our DFT code, r²SCAN single point with density of states (8 atoms, 147 k-points, 1,176-point k-mesh for the density of states): 6 s on 16 vCPUs (Intel Xeon)."]}}